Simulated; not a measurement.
{"formula": "Ni3PtCu", "space_group": "C2/m", "property": "orbital make-up of the electronic states", "method": {"name": "r²SCAN, with Löwdin's projections of the states", "program": "our DFT code", "known_error": "In our tests on 61 crystals, our DFT code and VASP agreed within 0.05 eV on a centre and 1 point on a share nine times in ten, but another choice of orbitals often changes a share by 10 to 60% of itself, and typically moves a centre by 0.1 eV, or by 0.3 for an early metal's d and 0.7 for a metal's p."}, "notes": ["Our DFT code projects the states on free atoms' orbitals, made orthogonal by Löwdin's method, and our own script averages over energy, so counts and shares are approximate.", "A shell's centre is the mean energy of the middle 80% of its filled states, over all its element's atoms, and its marks are the means around their 10% and 90% points. Its count includes its share of the bonds, so a formally empty shell has one too.", "Energies are from the Fermi level, and states are counted down to −12 eV. A shell may have gaps between its marks, so its centre is a mean and needn't be a level. Weight in a distant band can pull a mark far out, and the centre too.", "Densities of states are of both spins, and are converged to about 5%, except beside narrow peaks and in dips. Those at the Fermi level are averaged over about 0.1 eV, so beside a steep edge they take in its tail.", "The rest of the states lies in shells that aren't named, such as most elements' outer s, or in no orbital, as between the atoms. Most metals' empty p shells aren't projected on, so their neighbours' counts and shares take in part of that weight.", "These states are calculated without spin–orbit coupling, which would split Pt 5d.", "The remaining notes are on the crystal's structure and ground state.", "r²SCAN can give a metal moments that are too large, or that the real one lacks, and can choose the wrong order."], "values": {"filled_shells": {"Ni 3d": {"electrons_per_atom": 8.8, "centre_eV": -1.9, "lower_mark_eV": -4.1, "upper_mark_eV": -0.5}, "Pt 5d": {"electrons_per_atom": 9.1, "centre_eV": -3.95, "lower_mark_eV": -5.8, "upper_mark_eV": -0.9}, "Cu 3d": {"electrons_per_atom": 9.8, "centre_eV": -2.71, "lower_mark_eV": -4.4, "upper_mark_eV": -1.2}}, "states_at_the_fermi_level_per_eV_per_atom": 0.9, "mean_states_per_eV_per_atom_in_ranges_from_the_fermi_level": {"−1.5 to 0 eV": 1.96, "−0.3 to 0 eV": 1.22, "0 to 0.3 eV": 0.83, "0 to 1.5 eV": 0.56}, "shares_at_the_fermi_level_percent": {"Ni 3d": 71, "Pt 5d": 14, "Cu 3d": 5, "the rest": 11}, "states_at_the_fermi_level_per_eV_per_atom_of_its_element": {"Ni 3d": 1.06, "Pt 5d": 0.62, "Cu 3d": 0.21}}, "structure": {"cell": {"a": 7.786, "b": 5.018, "c": 6.385, "beta": 107.82}, "sites": [["Ni", "4e", 0.25, 0.25, 0], ["Ni", "8j", 0.1512, 0.2485, 0.604], ["Pt", "4i", 0.4456, 0, 0.7823], ["Cu", "4i", 0.0522, 0, 0.2115]], "relaxed_in": "r²SCAN", "starting_structure": "a calculated one from the Alexandria database"}, "ground_state": {"method": "r²SCAN", "program": "our DFT code", "energy_above_hull_meV_per_atom": 113, "magnetic_order": "ferromagnetic"}, "notes_on_the_results": {"notes": ["Within 1.5 eV of the Fermi level the density of states, per eV and atom and averaged over about 0.1 eV, is highest (2.57) at −0.90 eV. Within 1.5 eV of the Fermi level it is lowest (0.30) at the upper end of that range."]}, "run_times": {"this_property": ["Our DFT code, r²SCAN single point with density of states (10 atoms, 486 k-points, 2,816-point k-mesh for the density of states, spin-polarised): 3.6 min on 16 vCPUs (Intel Xeon)."]}}